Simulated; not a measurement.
{"formula": "AuIn2Te", "space_group": "Pmn2_1", "property": "electric field gradients and quadrupole couplings", "method": {"name": "r²SCAN+rVV10", "program": "dft", "known_error": "These runs use's own PAW data, which differ from the ground state's."}, "notes": ["The gradients are for atoms at rest. Vzz is the tensor's principal value of largest size. A coupling is the size of eQVzz/h, for the isotope's tabulated quadrupole moment Q (Stone, IAEA, INDC(NDS)-0833, 2021). A site's number counts its element's sites in the structure's order.", "Spin–orbit coupling is left out, which can move the gradients at and beside Au, In and Te. In our tests it moved some heavy elements' by next to nothing, and Bi's in Bi₂Se₃ by over half."], "caution": "Some of these results are doubtful; see the notes after them.", "structure": {"cell": {"a": 4.358, "b": 9.898, "c": 5.039}, "sites": [["Au", "2a", 0, 0.154, 0], ["In", "2a", 0, 0.0236, 0.496], ["In", "2a", 0, 0.3583, 0.6365], ["Te", "2a", 0, 0.6518, 0.7399]], "relaxed_in": "r²SCAN+rVV10", "starting_structure": "a calculated one from the Alexandria database"}, "values": {"sites": {"Au": {"Vzz_1e21_V_per_m2": -20.1, "asymmetry": 0.04, "Vzz_axis": "towards a neighbouring In", "isotope": "197Au", "quadrupole_coupling_size_MHz": 265, "highest_NQR_line_MHz": 133}, "In1": {"Vzz_1e21_V_per_m2": -5.57, "asymmetry": 0.14, "isotope": "115In", "quadrupole_coupling_size_MHz": 104, "highest_NQR_line_MHz": 17.3}, "In2": {"Vzz_1e21_V_per_m2": -11.8, "asymmetry": 0.03, "isotope": "115In", "quadrupole_coupling_size_MHz": 221, "highest_NQR_line_MHz": 36.8}, "Te": {"Vzz_1e21_V_per_m2": -8.68, "asymmetry": 0.85}}}, "ground_state": {"method": "r²SCAN+rVV10", "program": "dft", "energy_above_hull_meV_per_atom": 107, "magnetic_order": "none"}, "notes_on_the_results": {"notes": ["Among the atoms of Au, Vzz lies along 2 different directions.", "By Löwdin's projections in the DFT code, Au's d orbitals hold 9.65 electrons, and dxy + dx²−y² − (dxz + dyz)/2 − dz² is +0.05, with z along the axis of Vzz. These counts move charge from anions to cations, so they compare only between sites with like neighbours, and to about 0.03 electron. A positive imbalance makes Vzz more positive, but uneven p orbitals, which aren't counted, often outweigh it.", "The gradient at Au is less sure than the known error says. Those of linear gold(I) were 11 to 38% too small, and those of square-planar gold(III) up to 1.9 mm/s off, most of all where the measured one is near zero.", "At In1, In2 and Te, a coarser mesh of k-points may change the gradient by up to a quarter, or by 0.04 × 10²¹ V/m² where it is small.", "Where the asymmetry is near 1, Vzz's sign and axis say little."]}, "run_times": {"this_property": ["r²SCAN+rVV10 single point with electric field gradients (8 atoms, 1,792 k-points): 2.5 min on 4 vCPUs (Intel Xeon).", "r²SCAN+rVV10 single point with electric field gradients on a coarser k-mesh as a check (8 atoms, 880 k-points): 1.8 min on 4 vCPUs (Intel Xeon).", "r²SCAN+rVV10 single point (8 atoms, 432 k-points): 42 s on 16 vCPUs (Intel Xeon).", "Together these used 28 vCPU-minutes."]}}